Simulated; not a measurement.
{"formula": "NiAuSb2", "space_group": "P-3m1", "property": "plasma frequency and Fermi velocity", "method": {"name": "r²SCAN", "program": "The DFT code and BoltzTraP2 26.3.1", "known_error": "In our tests on 28 metals, its plasma frequencies missed the measured ones by 13% in the median and were mostly too high, most of all in the magnets Fe and FeSn, at 1.7 and 2.6 times the measured."}, "notes": ["BoltzTraP2 interpolated the bands from 724 irreducible k-points. The sums over the Fermi surface are at 300 K, without spin–orbit coupling. The plasma frequency is Drude's, unscreened. All electrons are taken to have one mean free path λ, which isn't calculated. Correlations that make electrons heavier are left out."], "structure": {"cell": {"a": 4.171, "c": 5.407}, "sites": [["Ni", "1a", 0, 0, 0], ["Au", "1b", 0, 0, 0.5], ["Sb", "2d", "1/3", "2/3", 0.2036]], "relaxed_in": "r²SCAN", "starting_structure": "a calculated one, made by putting other elements into a structure from the Materials Project or the Crystallography Open Database and relaxing it with the learned potential PET-OMat"}, "values": {"plasma_frequency_eV": 5.95, "rms_fermi_velocity_1e5_m_per_s": 8.47, "resistivity_times_mean_free_path_1e-16_ohm_m2": 12.2, "lowest_plasma_frequency_eV": 5.0, "highest_plasma_frequency_eV": 6.37, "resistivity_times_mean_free_path_along_best_axis_1e-16_ohm_m2": 10.8, "resistivity_times_mean_free_path_along_worst_axis_1e-16_ohm_m2": 16.3}, "ground_state": {"method": "r²SCAN", "program": "dft", "energy_above_hull_meV_per_atom": 12, "magnetic_order": "none"}, "notes_on_the_results": {"notes": ["The plasma frequency is 6.37 eV in the ab plane and 5.00 along c, with a root mean square of 5.95. On their own k-mesh, these sums have 0.38 states per eV and atom at the Fermi level.", "The resistivity times λ is 10.8 × 10⁻¹⁶ Ω m² in the ab plane and 16.3 along c, with a harmonic mean of 12.2."]}, "run_times": {"this_property": ["r²SCAN single point with band energies, 4 runs (4 atoms, 800 k-points): from 8 s (bands at 101 k-points) to 17 s (bands at 320 k-points) on 4 vCPUs (AMD EPYC), summing to 54 s.", "r²SCAN single point with band energies (4 atoms, 800 k-points, bands at 724 k-points): 9 s on 16 vCPUs (AMD EPYC).", "BoltzTraP2, band interpolation and Boltzmann transport, 3 runs (4 atoms, 5 bands): from 11 s (101 irreducible k-points) to 13 s (724 irreducible k-points) on 4 vCPUs (Intel Xeon), summing to 35 s.", "Together these used 8.3 vCPU-minutes."]}}